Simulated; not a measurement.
{"formula": "Ca3Ag4Al7", "space_group": "C2/m", "property": "orbital make-up of the electronic states", "method": {"name": "r²SCAN, with Löwdin's projections of the states", "program": "our DFT code", "known_error": "In our tests on 61 crystals, our DFT code and VASP agreed within 0.05 eV on a centre and 1 point on a share nine times in ten, but another choice of orbitals often changes a share by 10 to 60% of itself, and typically moves a centre by 0.1 eV, or by 0.3 for an early metal's d and 0.7 for a metal's p."}, "notes": ["Our DFT code projects the states on free atoms' orbitals, made orthogonal by Löwdin's method, and our own script averages over energy, so counts and shares are approximate.", "A shell's centre is the mean energy of the middle 80% of its filled states, over all its element's atoms, and its marks are the means around their 10% and 90% points. Its count includes its share of the bonds, so a formally empty shell has one too.", "Energies are from the Fermi level, and states are counted down to −12 eV, or −17 for Al 3p. A shell may have gaps between its marks, so its centre is a mean and needn't be a level. Weight in a distant band can pull a mark far out, and the centre too.", "Densities of states are of both spins, and are converged to about 5%, except beside narrow peaks and in dips. Those at the Fermi level are averaged over about 0.1 eV, so beside a steep edge they take in its tail.", "The rest of the states lies in shells that aren't named, such as most elements' outer s, or in no orbital, as between the atoms. Most metals' empty p shells aren't projected on, so their neighbours' counts and shares take in part of that weight.", "The empty d shell of Ca is projected on for the shares, and not for the counts.", "The d shell of Ca is wide enough to take in part of the neighbours' states, so its weight at the Fermi level can be too high."], "structure": {"cell": {"a": 16.029, "b": 4.401, "c": 9.704, "beta": 125.08}, "sites": [["Ca", "2a", 0, 0, 0], ["Ca", "4i", 0.3042, 0, 0.3077], ["Ag", "4i", 0.1217, 0, 0.8407], ["Ag", "4i", 0.3379, 0, 0.7119], ["Al", "2c", 0, 0, 0.5], ["Al", "4i", 0.1378, 0, 0.4144], ["Al", "4i", 0.3237, 0, 0.9773], ["Al", "4i", 0.4988, 0, 0.7006]], "relaxed_in": "r²SCAN", "starting_structure": "a calculated one from the Alexandria database"}, "values": {"filled_shells": {"Ag 4d": {"electrons_per_atom": 9.8, "centre_eV": -5.78, "lower_mark_eV": -6.5, "upper_mark_eV": -4.9}, "Al 3p": {"electrons_per_atom": 2.6, "centre_eV": -2.97, "lower_mark_eV": -6.8, "upper_mark_eV": -0.6}}, "states_at_the_fermi_level_per_eV_per_atom": 0.36, "mean_states_per_eV_per_atom_in_ranges_from_the_fermi_level": {"−1.5 to 0 eV": 0.38, "−0.3 to 0 eV": 0.35, "0 to 0.3 eV": 0.4, "0 to 1.5 eV": 0.38}, "shares_at_the_fermi_level_percent": {"Al 3p": 52, "Ca 3d": 25, "Ag 4d": 4, "the rest": 19}, "states_at_the_fermi_level_per_eV_per_atom_of_its_element": {"Ca 3d": 0.42, "Ag 4d": 0.05, "Al 3p": 0.37}}, "ground_state": {"method": "r²SCAN", "program": "our DFT code", "energy_above_hull_meV_per_atom": 35, "magnetic_order": "none"}, "notes_on_the_results": {"notes": ["Within 1.5 eV of the Fermi level the density of states, per eV and atom and averaged over about 0.1 eV, is highest (0.44) at +1.05 eV. Within 1.5 eV of the Fermi level it is lowest (0.31) at +0.50 eV."]}, "run_times": {"this_property": ["Our DFT code, r²SCAN single point with density of states, 2 runs (14 atoms, 9×9×9 k-mesh, 16×16×16 k-mesh for the density of states): 1.9 to 2.5 min each on 16 vCPUs (AMD EPYC).", "Of these, the runs added for the analysis of the shells (methods run: r²SCAN) used 30 vCPU-minutes.", "Of these, the runs added for the analysis of the Fermi level (methods run: r²SCAN) used 39 vCPU-minutes.", "A calculation may also rest on runs that weren't added for it."]}}